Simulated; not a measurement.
{"formula": "K2MgHfTe4", "space_group": "P2/m", "property": "Bader charges", "method": {"name": "r²SCAN+rVV10, with Bader's analysis of the density", "program": "our DFT code", "known_error": "In our tests on over 100 crystals, our DFT code's and VASP's mean charges of an element differed by 0.01 e in the median, and by about 0.3 e at most, in perchlorates, where our DFT code's match a calculation with all the electrons."}, "notes": ["Sites are numbered by element in the order of the structure's list, and are given only where an element's atoms differ by 0.05 e or more.", "A Bader charge is not an oxidation state: in a salt it's usually smaller, and in an alloy it also counts how the atoms share the space.", "Our own script averages the atoms' charges, and gives any maximum of the density on a bond between two like atoms of a non-metal or metalloid to those atoms.", "The values leave out spin–orbit coupling.", "The remaining notes are on the crystal's structure and ground state.", "Without spin–orbit coupling, a narrow gap in r²SCAN+rVV10 of a compound of Sb, Te, Hg or Tl can be too wide as well as too narrow.", "With spin–orbit coupling a gap in r²SCAN+rVV10 is usually too narrow, so it needn't be nearer the real one than the gap without."], "values": {"mean_charges_e": {"K": 0.78, "Mg": 1.64, "Hf": 1.92, "Te": -1.28}, "charges_of_unlike_sites_e": {"Te1": -1.34, "Te2": -1.22}, "mean_basin_volumes_Å3": {"K": 22.1, "Mg": 6.8, "Hf": 15.3, "Te": 47.3}}, "structure": {"cell": {"a": 7.467, "b": 4.255, "c": 8.416, "beta": 107.1}, "sites": [["K", "1a", 0, 0, 0], ["K", "1e", 0.5, 0.5, 0], ["Mg", "1f", 0, 0.5, 0.5], ["Hf", "1g", 0.5, 0, 0.5], ["Te", "2m", 0.2396, 0, 0.6964], ["Te", "2n", 0.2747, 0.5, 0.2983]], "relaxed_in": "r²SCAN+rVV10", "starting_structure": "a calculated one from the Alexandria database"}, "ground_state": {"method": "r²SCAN+rVV10", "program": "our DFT code", "energy_above_hull_meV_per_atom": 4, "magnetic_order": "none"}, "run_times": {"this_property": ["Our DFT code, r²SCAN+rVV10 single point with Bader charges (8 atoms, 160 k-points): 32 s on 4 vCPUs (Intel Xeon)."]}}